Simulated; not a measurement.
{"series": "Loss of a proton from W(VI) with n × glycinate, at a net charge of 0", "what_changes": "the number of ligands, n", "about": "These values are gathered from the members' own records, and the series may have further members that aren't given here. A pair of members is compared in the methods that have both. The methods disagree on it if two put it in opposite orders, each by more than any stated margin, and it's otherwise too close to tell if one is within that margin. Signs are counted likewise. A percentage is null where the mean size is within the margin. Agreement between methods doesn't show that they're right.", "quantities": [{"quantity": "pKa, with 12 outer waters", "methods_and_checks": ["Single points in def2-TZVPD and SMD water, with any CCSD(T) in a local approximation (DLPNO) and near its basis limit, on B3LYP-D4's structures and vibrations of the lowest forms that a learned potential proposed, at 25 °C. Any CCSD(T) has ωB97M-V's outer waters. All methods share their arrangements, which scatter by about 6 kJ/mol a solute, so small differences between members may be chance. Against 183 pKa values of complexes and oxoacids that were measured, or follow from measured constants, ωB97M-V's values with 12 outer waters were 1.6 powers of ten off on average (26% of their mean size), with a mean error of −0.3. The other methods' average misses were: PBE0-D3(BJ) 2.2, r²SCAN-D4 2.6, CCSD(T) 2.1 (on 81). Between like-charged cases that differ only in the ion or the ligand, the 1548 changes were off by 55% of their measured mean size, and 90% of the 1221 of a power of ten or more had the right sign. Within one oxidation state, the 563 changes were off by 80% of their measured mean size, and 85% of the 362 of a power of ten or more had the right sign. The check of ωB97M-V, whose marks were 2 powers of ten, 50% and 85%, was missed. ", "The local approximation can err more for a metal's oxo ions than for other species. On seven such reactions it was within 0.04 eV of canonical CCSD(T) for four, and off by 1.0, 2.2 and 2.3 powers of ten for the rest, the last being for HMnO₄'s pKa with no outer waters, which it puts at −2.0 against the canonical −4.3 (about 50% off)."], "members": [{"member": "n = 1", "note": "[WO₂(C₂H₄NO₂)(OH)(H₂O)] ⇌ [WO₂(C₂H₄NO₂)(OH)₂]⁻ + H⁺.", "ωB97M-V": 2.2, "PBE0-D3(BJ)": 1.7, "r²SCAN-D4": 1.0, "CCSD(T)": 3.9}, {"member": "n = 2", "note": "[WO₂(C₂H₄NO₂)(C₂H₅NO₂)(OH)] ⇌ [WO₃(C₂H₄NO₂)(C₂H₅NO₂)]⁻ + H⁺.", "ωB97M-V": 0.2, "PBE0-D3(BJ)": 0.1, "r²SCAN-D4": -1.3, "CCSD(T)": 1.3}], "agreement": {"margin": 0.5, "all methods": {"on_each_member's_sign": {"agree": 1, "disagree": 1}, "on_each_pair's_order": {"agree": 1, "disagree": 0}}, "PBE0-D3(BJ) against ωB97M-V": {"on_each_member's_sign": {"agree": 1, "disagree": 0, "too_close_to_tell": 1}, "on_each_pair's_order": {"agree": 1, "disagree": 0}, "mean_difference": -0.3, "mean_absolute_difference_as_percent_of_the_mean_size": 25.0, "mean_absolute_difference_in_changes_between_members_as_percent_of_their_mean_size": 20.0}, "r²SCAN-D4 against ωB97M-V": {"on_each_member's_sign": {"agree": 1, "disagree": 0, "too_close_to_tell": 1}, "on_each_pair's_order": {"agree": 1, "disagree": 0}, "mean_difference": -1.35, "mean_absolute_difference_as_percent_of_the_mean_size": 112.5, "mean_absolute_difference_in_changes_between_members_as_percent_of_their_mean_size": 15.0}, "CCSD(T) against ωB97M-V": {"on_each_member's_sign": {"agree": 1, "disagree": 0, "too_close_to_tell": 1}, "on_each_pair's_order": {"agree": 1, "disagree": 0}, "mean_difference": 1.4, "mean_absolute_difference_as_percent_of_the_mean_size": 116.7, "mean_absolute_difference_in_changes_between_members_as_percent_of_their_mean_size": 30.0}}}, {"quantity": "pKa, with no outer waters", "methods_and_checks": ["Single points in def2-TZVPD and SMD water, with any CCSD(T) in a local approximation (DLPNO) and near its basis limit, on B3LYP-D4's structures and vibrations of the lowest forms that a learned potential proposed, at 25 °C. Each species' form was chosen by ωB97M-V, allowing for outer waters, and so needn't be its lowest without them, or in another method. Against 184 pKa values of complexes and oxoacids that were measured, or follow from measured constants, ωB97M-V's values with no outer waters were 3.7 powers of ten off on average (61% of their mean size), with a mean error of −1.6. The other methods' average misses were: PBE0-D3(BJ) 3.7, r²SCAN-D4 3.6, LC-ωPBE-D3(BJ) 3.8, CCSD(T) 4.3 (on 98). Between like-charged cases that differ only in the ion or the ligand, the 1583 changes were off by 91% of their measured mean size, and 87% of the 1256 of a power of ten or more had the right sign. Within one oxidation state, the 564 changes were off by 118% of their measured mean size, and 85% of the 363 of a power of ten or more had the right sign. The check of ωB97M-V, whose marks were 2 powers of ten, 50% and 85%, was missed. ", "The local approximation can err more for a metal's oxo ions than for other species. On seven such reactions it was within 0.04 eV of canonical CCSD(T) for four, and off by 1.0, 2.2 and 2.3 powers of ten for the rest, the last being for HMnO₄'s pKa with no outer waters, which it puts at −2.0 against the canonical −4.3 (about 50% off)."], "members": [{"member": "n = 1", "note": "[WO₂(C₂H₄NO₂)(OH)(H₂O)] ⇌ [WO₂(C₂H₄NO₂)(OH)₂]⁻ + H⁺.", "ωB97M-V": 0.3, "PBE0-D3(BJ)": 3.0, "r²SCAN-D4": 1.6, "LC-ωPBE-D3(BJ)": 2.9, "CCSD(T)": 3.7}, {"member": "n = 2", "note": "[WO₂(C₂H₄NO₂)(C₂H₅NO₂)(OH)] ⇌ [WO₃(C₂H₄NO₂)(C₂H₅NO₂)]⁻ + H⁺.", "ωB97M-V": 4.4, "PBE0-D3(BJ)": 6.1, "r²SCAN-D4": 4.9, "LC-ωPBE-D3(BJ)": 7.2, "CCSD(T)": 7.1}], "agreement": {"margin": 0.5, "all methods": {"on_each_member's_sign": {"agree": 1, "disagree": 0, "too_close_to_tell": 1}, "on_each_pair's_order": {"agree": 1, "disagree": 0}}, "PBE0-D3(BJ) against ωB97M-V": {"on_each_member's_sign": {"agree": 1, "disagree": 0, "too_close_to_tell": 1}, "on_each_pair's_order": {"agree": 1, "disagree": 0}, "mean_difference": 2.2, "mean_absolute_difference_as_percent_of_the_mean_size": 93.6, "mean_absolute_difference_in_changes_between_members_as_percent_of_their_mean_size": 24.4}, "r²SCAN-D4 against ωB97M-V": {"on_each_member's_sign": {"agree": 1, "disagree": 0, "too_close_to_tell": 1}, "on_each_pair's_order": {"agree": 1, "disagree": 0}, "mean_difference": 0.9, "mean_absolute_difference_as_percent_of_the_mean_size": 38.3, "mean_absolute_difference_in_changes_between_members_as_percent_of_their_mean_size": 19.5}, "LC-ωPBE-D3(BJ) against ωB97M-V": {"on_each_member's_sign": {"agree": 1, "disagree": 0, "too_close_to_tell": 1}, "on_each_pair's_order": {"agree": 1, "disagree": 0}, "mean_difference": 2.7, "mean_absolute_difference_as_percent_of_the_mean_size": 114.9, "mean_absolute_difference_in_changes_between_members_as_percent_of_their_mean_size": 4.9}, "CCSD(T) against ωB97M-V": {"on_each_member's_sign": {"agree": 1, "disagree": 0, "too_close_to_tell": 1}, "on_each_pair's_order": {"agree": 1, "disagree": 0}, "mean_difference": 3.05, "mean_absolute_difference_as_percent_of_the_mean_size": 129.8, "mean_absolute_difference_in_changes_between_members_as_percent_of_their_mean_size": 17.1}}}]}